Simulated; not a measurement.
{"series": "Capture at the (+8/+7) level of defects on a site of O in monoclinic ZrO₂", "what_changes": "the atom that is put in", "about": "These values are gathered from the members' own records, and the series may have further members that aren't given here. A pair of members is compared in the methods that have both. The methods disagree on it if two put it in opposite orders, each by more than any stated margin, and it's otherwise too close to tell if one is within that margin. Signs are counted likewise. A percentage is null where the mean size is within the margin. Agreement between methods doesn't show that they're right.", "quantities": [{"quantity": "the level above the valence band, in eV", "methods_and_checks": ["DFT, in supercells of 120 to 224 sites, with the screened hybrid HSE06, r²SCAN with 1/ε∞ of exact exchange (DD-r²SCAN), the middle-range hybrid HISS and plain r²SCAN. Each has its own band edges and its own curves, along the line between the two charges' minima. A small v is a vacancy. HSE06's levels passed their lab check, missing 55 measured ones, mostly in Si, Ge and GaN, by 0.13 eV on average (10% of the gap), while HISS's and r²SCAN's failed it. HSE06's differences within a host missed by 0.14 eV, nearly their own mean size, its only three in oxides were about 0.4 eV too shallow, and no gate oxide or silicon nitride was checked."], "members": [{"member": "Se_O", "note": "It lies on site 2 of O's 2 kinds (3 Zr at a mean 2.09 Å in the crystal). +7 is never the stable charge. Its own record has further notes. In Se_O(+8), Se has left its site. In Se_O(+7), Se has left its site.", "DD-r²SCAN": 1.46, "HISS": 1.82}, {"member": "Te_O", "note": "It lies on site 2 of O's 2 kinds (3 Zr at a mean 2.09 Å in the crystal). +7 is never the stable charge. Its own record has further notes. In Te_O(+8), Te has left its site. In Te_O(+7), Te has left its site.", "HSE06": 1.8, "DD-r²SCAN": 2.17, "HISS": 2.48, "r²SCAN": 0.9}]}, {"quantity": "the mean of the two charges' relaxation energies, in eV", "methods_and_checks": ["DFT, in supercells of 120 to 224 sites, with the screened hybrid HSE06, r²SCAN with 1/ε∞ of exact exchange (DD-r²SCAN), the middle-range hybrid HISS and plain r²SCAN. Each has its own band edges and its own curves, along the line between the two charges' minima. A small v is a vacancy. These missed their lab check: 20 in HSE06, mostly in GaN, were too large by 0.17 eV on average (53% of their mean), as an offset and not a factor, though changes within a host were good to 28%."], "members": [{"member": "Se_O", "note": "It lies on site 2 of O's 2 kinds (3 Zr at a mean 2.09 Å in the crystal). +7 is never the stable charge. Its own record has further notes. In Se_O(+8), Se has left its site. In Se_O(+7), Se has left its site. r²SCAN's rests on an extended curve.", "HSE06": 2.04, "DD-r²SCAN": 2.16, "HISS": 2.31, "r²SCAN": 1.8}, {"member": "Te_O", "note": "It lies on site 2 of O's 2 kinds (3 Zr at a mean 2.09 Å in the crystal). +7 is never the stable charge. Its own record has further notes. In Te_O(+8), Te has left its site. In Te_O(+7), Te has left its site.", "HSE06": 2.15, "DD-r²SCAN": 2.31, "HISS": 2.45, "r²SCAN": 1.95}], "agreement": {"margin": 0.03, "all methods": {"on_each_member's_sign": {"agree": 2, "disagree": 0}, "on_each_pair's_order": {"agree": 1, "disagree": 0}}, "DD-r²SCAN against HSE06": {"on_each_member's_sign": {"agree": 2, "disagree": 0}, "on_each_pair's_order": {"agree": 1, "disagree": 0}, "mean_difference": 0.14, "mean_absolute_difference_as_percent_of_the_mean_size": 6.7, "mean_absolute_difference_in_changes_between_members_as_percent_of_their_mean_size": 36.4}, "HISS against HSE06": {"on_each_member's_sign": {"agree": 2, "disagree": 0}, "on_each_pair's_order": {"agree": 1, "disagree": 0}, "mean_difference": 0.285, "mean_absolute_difference_as_percent_of_the_mean_size": 13.6, "mean_absolute_difference_in_changes_between_members_as_percent_of_their_mean_size": 27.3}, "r²SCAN against HSE06": {"on_each_member's_sign": {"agree": 2, "disagree": 0}, "on_each_pair's_order": {"agree": 1, "disagree": 0}, "mean_difference": -0.22, "mean_absolute_difference_as_percent_of_the_mean_size": 10.5, "mean_absolute_difference_in_changes_between_members_as_percent_of_their_mean_size": 36.4}}}, {"quantity": "the classical barrier to capturing an electron, in eV, where the level is in the gap and the curves give one under 2.5", "methods_and_checks": ["DFT, in supercells of 120 to 224 sites, with the screened hybrid HSE06, r²SCAN with 1/ε∞ of exact exchange (DD-r²SCAN), the middle-range hybrid HISS and plain r²SCAN. Each has its own band edges and its own curves, along the line between the two charges' minima. A small v is a vacancy. These missed their lab check: half of 16 in HSE06 were 0.12 to 2.3 eV where the measured activation energy is under 0.09, so a high one doesn't show that the real capture is slow."], "members": [{"member": "Se_O", "note": "It lies on site 2 of O's 2 kinds (3 Zr at a mean 2.09 Å in the crystal). +7 is never the stable charge. Its own record has further notes. In Se_O(+8), Se has left its site. In Se_O(+7), Se has left its site. HISS's rests on an extended curve."}, {"member": "Te_O", "note": "It lies on site 2 of O's 2 kinds (3 Zr at a mean 2.09 Å in the crystal). +7 is never the stable charge. Its own record has further notes. In Te_O(+8), Te has left its site. In Te_O(+7), Te has left its site."}]}, {"quantity": "the classical barrier to capturing a hole, in eV, where the level is in the gap and the curves give one under 2.5", "methods_and_checks": ["DFT, in supercells of 120 to 224 sites, with the screened hybrid HSE06, r²SCAN with 1/ε∞ of exact exchange (DD-r²SCAN), the middle-range hybrid HISS and plain r²SCAN. Each has its own band edges and its own curves, along the line between the two charges' minima. A small v is a vacancy. These missed their lab check: half of 16 in HSE06 were 0.12 to 2.3 eV where the measured activation energy is under 0.09, so a high one doesn't show that the real capture is slow."], "members": [{"member": "Se_O", "note": "It lies on site 2 of O's 2 kinds (3 Zr at a mean 2.09 Å in the crystal). +7 is never the stable charge. Its own record has further notes. In Se_O(+8), Se has left its site. In Se_O(+7), Se has left its site.", "DD-r²SCAN": 0.08, "HISS": 0.04}, {"member": "Te_O", "note": "It lies on site 2 of O's 2 kinds (3 Zr at a mean 2.09 Å in the crystal). +7 is never the stable charge. Its own record has further notes. In Te_O(+8), Te has left its site. In Te_O(+7), Te has left its site.", "HSE06": 0.04, "DD-r²SCAN": 0.0, "HISS": 0.0}]}]}